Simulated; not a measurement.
{"formula": "LaRu2GeN", "space_group": "Cmcm", "property": "optical response and colour of a metal", "method": {"name": "r²SCAN", "program": "dft", "known_error": "In our tests on 21 metals, its reflectance near 633 nm missed the measured one by 4 percentage points in the median, but by 19 to 28 in copper, TiN and AuAl₂, and in an earlier test by 38 in VN."}, "notes": ["The spectrum is that of independent particles, without local fields or spin–orbit coupling. The free electrons' damping isn't calculated, but taken as 0.1 eV. The transitions between bands are smeared by 0.1 eV, and their lifetimes, which would smooth peaks and dips, are left out.", "A reflectance is a flat surface's at normal incidence, and the colour is that of its mirror reflection in daylight. They and ε are means over polarisations. The film is free-standing and has that mean ε, and the sunlight is AM1.5G. The sphere is far smaller than the wavelength, and a value for a range is a mean over photon energy. The dip is the lowest clear local minimum from 390 to 750 nm, and its place is only rough.", "r²SCAN misplaces the f levels of La, so the transitions from or to them are unreliable.", "The lowest plasmon is taken as the first energy at which ε₁ rises through zero with an ε₂ under 2, or under 5 if that zero is sharp. The strongest peak of energy loss can lie far higher. Over 8 eV ε₁ often grazes zero, so the plasmon can be many eV wide, and another zero could have counted. Its energy hasn't been tested against measurement."], "values": {"unscreened_plasma_energy_of_free_electrons_eV": 3.41, "least_unscreened_plasma_energy_over_polarisations_eV": 2.7, "polarisation_of_plasmon_and_onset": "along c", "lowest_plasmon_eV": 9.24, "interband_onset_eV": null, "reflectance_percent": {"450 nm": 53, "550 nm": 50, "633 nm": 52, "650 nm": 52}, "permittivity_at_633_nm": {"ε1": 2.3, "ε2": 22}, "dip_in_reflectance": {"wavelength_nm": 550, "reflectance_percent": 50}, "interband_ε2": {"0.5 eV": 42, "0.75 eV": 36, "1 eV": 33, "1.25 eV": 28, "1.5 eV": 26, "2 eV": 22, "3 eV": 14, "5 eV": 7.1}, "colour_CIELAB": {"L*": 77, "a*": 1, "b*": -2, "C*": 2}, "sunlight_absorbed_by_an_opaque_piece_percent": 45, "daylight_through_a_10_nm_film_percent": 22, "width_of_hyperbolic_range_eV": 0.0, "absorption_of_a_small_sphere_in_water_um2_per_um3": {"400 to 700 nm": 13, "700 to 1350 nm": 5.3}, "mean_interband_ε2_from_800_to_2500_nm": 32}, "structure": {"cell": {"a": 3.956, "b": 11.319, "c": 7.273}, "sites": [["La", "4c", 0, 0.4503, 0.25], ["Ru", "8f", 0, 0.1617, 0.0551], ["Ge", "4c", 0, 0.7286, 0.25], ["N", "4a", 0, 0, 0]], "relaxed_in": "r²SCAN", "starting_structure": "a calculated one from the Alexandria database"}, "ground_state": {"method": "r²SCAN", "program": "dft", "energy_above_hull_meV_per_atom": 16, "magnetic_order": "none"}, "notes_on_the_results": {"notes": ["The free electrons' plasma energy is 3.41 eV (2.7 along a, 3.6 along b and 3.8 along c). The plasmon is given for light polarised along c, where the crystal conducts best. That polarisation's ε₁ first rises through zero at 1.05 eV, but with an ε₂ of 19 that is too damped to count as a plasmon. The lowest zero that is sharp, or has little loss, is the plasmon at 9.24 eV.", "Up to 8 eV, the mean ε₂ of the transitions between bands has a local peak of 9.0 at 5.4 eV. For light polarised along c, the ε₂ of the transitions between bands is already over 1 at 0.3 eV, the lowest energy that is looked at, so no onset is given. A clear window, in which it stays under 1 just above the plasmon, is looked for only where the plasmon lies under 5 eV.", "At 633 nm, by axis, ε is 2.9 + 15i along a, −1.6 + 34i along b and 5.6 + 17i along c. Depending on the polarisation, it reflects 47% along a, 63% along b and 47% along c, a contrast of 16 points.", "The absorption of a small sphere of it in water has no strong, clear peak between 0.5 and 5 eV, but rises to 51 μm² per μm³ by 5 eV. The sphere's plasmon needs ε₁ near −3.5 and a small ε₂.", "From 3.22 eV to 4.44 eV, ε₁ is negative for one polarisation and positive for another, and that is the widest of several such stretches. But to count as hyperbolic it has to be larger in size than ε₂ in both, and no such range is 0.05 eV wide. Within that stretch it comes nearest at 3.95 eV, where ε is 2.3 + 7.9i along a, −2.3 + 7.9i along b and −0.41 + 8.6i along c."]}, "run_times": {"this_property": ["r²SCAN single point with independent-particle optics (10 atoms, 384 k-points, 156 bands, k·p interpolation between the k-points): 2.9 min on 4 vCPUs (AMD EPYC)."]}}